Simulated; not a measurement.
{"formula": "CrZn7", "space_group": "Fm-3m", "property": "electric field gradients and quadrupole couplings", "method": {"name": "r²SCAN", "program": "dft", "known_error": "In our tests on 74 crystals, none a known magnet or with a U, 83 quadrupole couplings lay typically 10% from the measured ones, but small ones can be far off, and in four salts with nearly degenerate d orbitals Fe's Mössbauer splittings were mostly 1.6 to 3 times too large."}, "notes": ["The gradients are for atoms at rest. Vzz is the tensor's principal value of largest size. A coupling is the size of eQVzz/h, for the isotope's tabulated quadrupole moment Q (Stone, IAEA, INDC(NDS)-0833, 2021). A site's number counts its element's sites in the structure's order.", "The remaining notes are on the crystal's structure and ground state.", "r²SCAN puts the magnetic metals Cr, Fe and Co too low in energy beside many of their compounds, so one that has been made can seem unstable, most of all where that element is among its competing phases.", "r²SCAN can give a metal moments that are too large, or that the real one lacks, and can choose the wrong order."], "caution": "Some of these results are doubtful; see the notes after them.", "values": {"sites": {"Cr": {"Vzz_1e21_V_per_m2": -0.41, "asymmetry": 0.0, "isotope": "53Cr", "quadrupole_coupling_size_MHz": 1.48, "highest_NQR_line_MHz": 0.742}, "Zn1": {"Vzz_1e21_V_per_m2": -0.24, "asymmetry": 0.0, "Vzz_axis": "along ⟨100⟩", "isotope": "67Zn", "quadrupole_coupling_size_MHz": 0.713, "highest_NQR_line_MHz": 0.214}, "Zn2": {"Vzz_1e21_V_per_m2": -5.09, "asymmetry": 0.21, "Vzz_axis": "towards a neighbouring Cr", "isotope": "67Zn", "quadrupole_coupling_size_MHz": 15.0, "highest_NQR_line_MHz": 4.47}}}, "structure": {"cell": {"a": 7.678}, "sites": [["Cr", "4a", 0, 0, 0], ["Zn", "4b", 0.5, 0.5, 0.5], ["Zn", "24d", 0, 0.25, 0.25]], "relaxed_in": "r²SCAN", "starting_structure": "a calculated one, made by putting other elements into a structure from the Materials Project or the Crystallography Open Database and relaxing it with the learned potential PET-OMat"}, "ground_state": {"method": "r²SCAN", "program": "dft", "energy_above_hull_meV_per_atom": 41, "magnetic_order": "antiferromagnetic"}, "notes_on_the_results": {"notes": ["At Zn1, a coarser mesh of k-points changes the gradient by 9%.", "The structure's symmetry would allow no gradient at Zn1, but the magnetic order, or a distortion too slight to be shown, breaks that symmetry.", "At Cr, a coarser mesh of k-points may change the gradient by up to a quarter, or by 0.04 × 10²¹ V/m² where it is small.", "The gradients are those of the magnetic state, whose order, uneven filling of the orbitals or slight distortion can give a site a gradient or an asymmetry that the structure's symmetry forbids. Where it makes a site's atoms differ, the largest is given. Vzz runs from −5.09 to −4.40 at Zn2. An NQR line leaves out the hyperfine field of that order, which would split it.", "The remaining notes are on the crystal's structure and ground state.", "In its magnetic order, a distortion strains the crystal by up to 1.9%, which is averaged out in the structure that is given."]}, "run_times": {"this_property": ["r²SCAN single point with electric field gradients, 2 runs (16 atoms, spin-polarised): 21 s (392 k-points) and 27 s (810 k-points) on 16 vCPUs (AMD EPYC)."]}}